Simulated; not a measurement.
{"formula": "TiIrSi", "space_group": "Pnma", "property": "shifts of the vibrations at Γ with pressure", "method": {"name": "harmonic modes at Γ, from force constants by perturbation theory in r²SCAN, in cells with 2% less and more volume, with the shape and atoms relaxed", "program": "The DFT code, with our own scripts for the modes and their slopes", "known_error": "In our only test on a metal, Sb, the slope was nearly twice the measured one, while in 14 insulators without moments, half of 62 measured slopes, all under 10 cm⁻¹ per GPa, were met within 0.4."}, "notes": ["A Grüneisen parameter is −d ln ν/d ln V, and a slope is that times the frequency over the bulk modulus, both at zero pressure and 0 K.", "In our tests, two codes' Grüneisen parameters differed by up to 0.15 for lines above 170 cm⁻¹, and mostly by up to 0.4 for those from 90 to 150, and none under 90 was compared. For a line near 90 cm⁻¹ that pressure softens fast, they were −5.9 and −4.4.", "In our tests on 20 non-magnetic metals in r²SCAN, 1.5 times the k-points along each axis changed the highest line's Grüneisen parameter by 3% or less in 18, and by 10 and 14% in the other two.", "The k-points can move a metal's low modes far: in our tests a denser mesh raised one by half in one metal, and made a large imaginary one real in another.", "The values leave out spin–orbit coupling."], "caution": "Some of these results are doubtful; see the notes after them.", "values": {"highest_mode_slope_cm-1_per_GPa": 3.1, "highest_mode_gruneisen_parameter": 1.52, "least_gruneisen_parameter_of_modes_from_50_cm-1": 1.2, "modes": [{"frequency_cm-1": 88, "symmetry": "B2g", "allowed_in": "Raman", "gruneisen_parameter": 4.0, "slope_cm-1_per_GPa": 1.6, "kinetic_energy_and_motion": "Ir 83%"}, {"frequency_cm-1": 95, "symmetry": "Au", "allowed_in": "neither Raman nor infrared", "gruneisen_parameter": 1.7, "slope_cm-1_per_GPa": 0.7, "kinetic_energy_and_motion": "Ir 94%"}, {"frequency_cm-1": 99, "symmetry": "Ag", "allowed_in": "Raman", "gruneisen_parameter": 2.2, "slope_cm-1_per_GPa": 1.0, "kinetic_energy_and_motion": "Ir 87%"}, {"frequency_cm-1": 116, "symmetry": "B1u", "allowed_in": "infrared", "gruneisen_parameter": 1.2, "slope_cm-1_per_GPa": 0.6, "kinetic_energy_and_motion": "Ir 90%"}, {"frequency_cm-1": 129, "symmetry": "B3g", "allowed_in": "Raman", "gruneisen_parameter": 2.0, "slope_cm-1_per_GPa": 1.1, "kinetic_energy_and_motion": "Ir 94%"}, {"frequency_cm-1": 132, "symmetry": "B1g", "allowed_in": "Raman", "gruneisen_parameter": 1.8, "slope_cm-1_per_GPa": 1.1, "kinetic_energy_and_motion": "Ir 80%"}, {"frequency_cm-1": 141, "symmetry": "Ag", "allowed_in": "Raman", "gruneisen_parameter": 1.8, "slope_cm-1_per_GPa": 1.2, "kinetic_energy_and_motion": "Ir 89%"}, {"frequency_cm-1": 141, "symmetry": "B3u", "allowed_in": "infrared", "gruneisen_parameter": 1.8, "slope_cm-1_per_GPa": 1.2, "kinetic_energy_and_motion": "Ir 89%"}, {"frequency_cm-1": 160, "symmetry": "B2g", "allowed_in": "Raman", "gruneisen_parameter": 1.9, "slope_cm-1_per_GPa": 1.4, "kinetic_energy_and_motion": "Ir 93%"}, {"frequency_cm-1": 172, "symmetry": "B3u", "allowed_in": "infrared", "gruneisen_parameter": 2.09, "slope_cm-1_per_GPa": 1.6, "kinetic_energy_and_motion": "Ti 55%, Ir 29%, Si 17%"}, {"frequency_cm-1": 185, "symmetry": "Au", "allowed_in": "neither Raman nor infrared", "gruneisen_parameter": 2.56, "slope_cm-1_per_GPa": 2.1, "kinetic_energy_and_motion": "Ti 99%"}, {"frequency_cm-1": 188, "symmetry": "B1g", "allowed_in": "Raman", "gruneisen_parameter": 2.18, "slope_cm-1_per_GPa": 1.8, "kinetic_energy_and_motion": "Ti 79%, Ir 16%"}, {"frequency_cm-1": 189, "symmetry": "B2u", "allowed_in": "infrared", "gruneisen_parameter": 2.29, "slope_cm-1_per_GPa": 1.9, "kinetic_energy_and_motion": "Ti 73%, Ir 24%"}, {"frequency_cm-1": 195, "symmetry": "Ag", "allowed_in": "Raman", "gruneisen_parameter": 1.89, "slope_cm-1_per_GPa": 1.6, "kinetic_energy_and_motion": "Ti 80%"}, {"frequency_cm-1": 195, "symmetry": "B3g", "allowed_in": "Raman", "gruneisen_parameter": 2.71, "slope_cm-1_per_GPa": 2.4, "kinetic_energy_and_motion": "Ti 100%"}, {"frequency_cm-1": 206, "symmetry": "B1u", "allowed_in": "infrared", "gruneisen_parameter": 2.05, "slope_cm-1_per_GPa": 1.9, "kinetic_energy_and_motion": "Ti 67%, Ir 25%"}, {"frequency_cm-1": 208, "symmetry": "B2g", "allowed_in": "Raman", "gruneisen_parameter": 2.31, "slope_cm-1_per_GPa": 2.1, "kinetic_energy_and_motion": "Ti 89%"}, {"frequency_cm-1": 212, "symmetry": "B3u", "allowed_in": "infrared", "gruneisen_parameter": 2.0, "slope_cm-1_per_GPa": 1.9, "kinetic_energy_and_motion": "Ti 92%"}, {"frequency_cm-1": 219, "symmetry": "Ag", "allowed_in": "Raman", "gruneisen_parameter": 1.85, "slope_cm-1_per_GPa": 1.8, "kinetic_energy_and_motion": "Ti 87%"}, {"frequency_cm-1": 235, "symmetry": "B2g", "allowed_in": "Raman", "gruneisen_parameter": 2.39, "slope_cm-1_per_GPa": 2.5, "kinetic_energy_and_motion": "Ti 81%"}, {"frequency_cm-1": 253, "symmetry": "B1u", "allowed_in": "infrared", "gruneisen_parameter": 2.06, "slope_cm-1_per_GPa": 2.3, "kinetic_energy_and_motion": "Ti 91%"}, {"frequency_cm-1": 318, "symmetry": "B1u", "allowed_in": "infrared", "gruneisen_parameter": 1.62, "slope_cm-1_per_GPa": 2.3, "kinetic_energy_and_motion": "Si 84%, Ti 15%"}, {"frequency_cm-1": 335, "symmetry": "B2g", "allowed_in": "Raman", "gruneisen_parameter": 1.38, "slope_cm-1_per_GPa": 2.1, "kinetic_energy_and_motion": "Si 85%; stretches Ir–Si"}, {"frequency_cm-1": 351, "symmetry": "B3u", "allowed_in": "infrared", "gruneisen_parameter": 1.6, "slope_cm-1_per_GPa": 2.5, "kinetic_energy_and_motion": "Si 74%, Ti 25%"}, {"frequency_cm-1": 358, "symmetry": "Ag", "allowed_in": "Raman", "gruneisen_parameter": 1.55, "slope_cm-1_per_GPa": 2.5, "kinetic_energy_and_motion": "Si 77%, Ti 22%"}, {"frequency_cm-1": 392, "symmetry": "Au", "allowed_in": "neither Raman nor infrared", "gruneisen_parameter": 1.63, "slope_cm-1_per_GPa": 2.9, "kinetic_energy_and_motion": "Si 94%; stretches Ir–Si"}, {"frequency_cm-1": 394, "symmetry": "B3g", "allowed_in": "Raman", "gruneisen_parameter": 1.63, "slope_cm-1_per_GPa": 2.9, "kinetic_energy_and_motion": "Si 93%; stretches Ir–Si"}, {"frequency_cm-1": 405, "symmetry": "B1u", "allowed_in": "infrared", "gruneisen_parameter": 1.86, "slope_cm-1_per_GPa": 3.4, "kinetic_energy_and_motion": "Si 91%; stretches Ir–Si"}, {"frequency_cm-1": 411, "symmetry": "B2u", "allowed_in": "infrared", "gruneisen_parameter": 1.65, "slope_cm-1_per_GPa": 3.0, "kinetic_energy_and_motion": "Si 86%; stretches Ir–Si"}, {"frequency_cm-1": 420, "symmetry": "Ag", "allowed_in": "Raman", "gruneisen_parameter": 1.74, "slope_cm-1_per_GPa": 3.3, "kinetic_energy_and_motion": "Si 93%; stretches Ir–Si"}, {"frequency_cm-1": 420, "symmetry": "B3u", "allowed_in": "infrared", "gruneisen_parameter": 1.73, "slope_cm-1_per_GPa": 3.2, "kinetic_energy_and_motion": "Si 96%; stretches Ir–Si"}, {"frequency_cm-1": 425, "symmetry": "B1g", "allowed_in": "Raman", "gruneisen_parameter": 1.65, "slope_cm-1_per_GPa": 3.1, "kinetic_energy_and_motion": "Si 85%; stretches Ir–Si"}, {"frequency_cm-1": 457, "symmetry": "B2g", "allowed_in": "Raman", "gruneisen_parameter": 1.52, "slope_cm-1_per_GPa": 3.1, "kinetic_energy_and_motion": "Si 93%; stretches Ir–Si"}], "bulk_modulus_GPa": 224, "percent_change_of_axes_for_1_percent_of_volume": {"a": 0.41, "b": 0.34, "c": 0.25}}, "structure": {"cell": {"a": 6.259, "b": 3.85, "c": 7.2}, "sites": [["Ti", "4c", 0.0229, 0.25, 0.18], ["Ir", "4c", 0.156, 0.25, 0.5621], ["Si", "4c", 0.2726, 0.25, 0.8764]], "relaxed_in": "r²SCAN", "starting_structure": "a calculated one from the Materials Project"}, "ground_state": {"method": "r²SCAN", "program": "dft", "energy_above_hull_meV_per_atom": 0, "magnetic_order": "none"}, "notes_on_the_results": {"notes": ["If it's really a metal, free electrons largely hide the infrared lines.", "A separate calculation of its harmonic spectrum, by frozen waves, found no imaginary mode at its own wavevectors."]}, "run_times": {"this_property": ["r²SCAN relaxation in a fixed cell, 6 runs (12 atoms, 540 k-points): from 15 s (3 steps) to 28 s (5 steps) on 16 vCPUs (AMD EPYC), summing to 2.0 min.", "r²SCAN DFPT Γ-point phonons with their ground state, 3 runs (12 atoms, 540 k-points): 18 to 19 min each on 16 vCPUs (AMD EPYC), summing to 54 min.", "Together these used 15 vCPU-hours."]}}